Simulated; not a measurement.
{"material": "amorphous Hf₂Ta₂O₉ on Si", "family": "amorphous insulators on silicon, germanium and other cubic channels", "design": {"channel": "Si", "host": "Ta", "guest": "Hf", "share": 0.5, "nitrogen": 0}, "what": "one cell of amorphous Hf₂Ta₂O₉", "formula": "Hf16Ta16O72", "method": "Quenched from the melt with the learned potential PET-MAD, which also gave the vibrations, and relaxed with its cell in r²SCAN (our DFT code). The gap with vibrations is from one snapshot, so its difference from the gap at rest is noisy. A gap is at Γ. It passes over one filled level for every 20 anions, and up to as many empty ones that are spread over fewer than ten atoms. The optical permittivity is from r²SCAN in VASP.", "check_against_measurements": {"summary": "This method failed its check, against internal photoemission from one group on 12 channels and photoemission from seven groups on silicon. Between channels, a change in the insulator's conduction edge over the channel's valence edge was 0.68 eV off (root mean square), where 0.5 was allowed and predicting no change gives 0.70. A change of insulator was 0.69 eV off for electrons, against 0.64, and 0.87 for holes, against 0.92. Without silica, both were about twice as far off as predicting no change. Against internal photoemission, the conduction edges of insulators other than silica lay 0.5 eV too low on silicon, on average, and 0.5 eV too high on germanium. Barriers for holes were 0.7 eV too high on average, and Al₂O₃'s and HfO₂'s on silicon 0.9 to 2.3 eV too high. Nine of the alloy channels weren't compared, SiGe among them. The channel's gap, which the barrier for electrons subtracts, is unchecked, as are the density, the permittivity and the bonds.", "properties": {}}, "caveats": ["By our own rule, a cell is partly crystallised if its cations' strongest Bragg peak is over half a perfect crystal's. Glassy ones have 0.15 to 0.4 of it, and some lie between.", "The hybrid's gaps of these glasses can miss those of real films by about 2 eV either way. Silica's is 9.9 eV against a measured 8.9 (Afanas'ev and Stesmans, 2000)."], "quench_ps": 14.1, "partly_crystallised": false, "density_g_cm3": 7.353, "optical_permittivity_zz": 3.821, "gap_ev": {"r2scan": 4.418, "hse06": 5.244, "dielectric_dependent_pbe0": 6.125, "dielectric_dependent_pbe0_with_vibrations": 6.097}, "cations": {"Hf": {"anions_around": 6.125, "median_bond_angstrom": 2.102}, "Ta": {"anions_around": 5.438, "median_bond_angstrom": 1.924}}, "largest_force_left_ev_angstrom": 0.041, "structure_from_learned_potential": {"lattice_angstrom": [[11.575, 0.0, 0.0], [0.0, 11.575, 0.0], [0.0, 0.0, 11.575]], "sites_fractional": [["O", 0.0921, 0.4952, 0.9136], ["O", 0.2922, 0.4377, 0.7271], ["O", 0.6441, 0.2275, 0.2706], ["O", 0.8196, 0.215, 0.1286], ["O", 0.1798, 0.7347, 0.5621], ["O", 0.611, 0.3462, 0.0773], ["O", 0.6353, 0.8788, 0.6198], ["O", 0.3983, 0.0621, 0.5791], ["Ta", 0.0389, 0.8154, 0.5751], ["O", 0.4851, 0.165, 0.1271], ["Ta", 0.0105, 0.6005, 0.8086], ["O", 0.5969, 0.2179, 0.6316], ["O", 0.083, 0.9608, 0.6103], ["Ta", 0.0015, 0.8023, 0.0726], ["Ta", 0.2234, 0.5469, 0.9928], ["O", 0.4364, 0.9528, 0.241], ["Hf", 0.5882, 0.719, 0.5705], ["O", 0.4868, 0.7629, 0.4361], ["O", 0.4176, 0.3921, 0.1935], ["O", 0.1982, 0.952, 0.8224], ["Hf", 0.8386, 0.2498, 0.3004], ["Hf", 0.9923, 0.1927, 0.4937], ["Ta", 0.0244, 0.6799, 0.3157], ["O", 0.1453, 0.2899, 0.5556], ["O", 0.2362, 0.3168, 0.3461], ["O", 0.2591, 0.5122, 0.4866], ["Hf", 0.2826, 0.8591, 0.1926], ["O", 0.388, 0.8763, 0.7591], ["O", 0.863, 0.5486, 0.7911], ["O", 0.0122, 0.229, 0.2698], ["Hf", 0.3143, 0.6897, 0.4641], ["O", 0.3329, 0.1192, 0.8911], ["O", 0.7264, 0.0639, 0.7037], ["O", 0.0052, 0.8095, 0.413], ["O", 0.2217, 0.1219, 0.6715], ["O", 0.2804, 0.8141, 0.356], ["Hf", 0.1732, 0.1829, 0.256], ["O", 0.5269, 0.4482, 0.7343], ["O", 0.5852, 0.0501, 0.4194], ["Hf", 0.2812, 0.469, 0.2916], ["O", 0.0767, 0.9283, 0.0124], ["O", 0.8658, 0.848, 0.5985], ["O", 0.2323, 0.7045, 0.0351], ["Ta", 0.284, 0.1764, 0.5128], ["Ta", 0.7972, 0.9179, 0.7235], ["Hf", 0.4005, 0.5665, 0.7712], ["Hf", 0.2905, 0.8057, 0.8861], ["O", 0.6175, 0.8154, 0.0285], ["O", 0.453, 0.7001, 0.8875], ["O", 0.1076, 0.8018, 0.2005], ["Ta", 0.5196, 0.6961, 0.2786], ["O", 0.0645, 0.5111, 0.6706], ["Ta", 0.7017, 0.8827, 0.1452], ["Ta", 0.6182, 0.7139, 0.8925], ["O", 0.6243, 0.653, 0.7333], ["O", 0.2441, 0.6436, 0.8235], ["O", 0.6935, 0.6324, 0.4749], ["O", 0.1686, 0.6076, 0.3215], ["O", 0.3182, 0.9142, 0.0176], ["O", 0.9778, 0.1654, 0.6622], ["O", 0.4233, 0.7433, 0.1663], ["O", 0.8606, 0.1223, 0.4125], ["Ta", 0.347, 0.0347, 0.7532], ["Hf", 0.4029, 0.2983, 0.041], ["O", 0.7234, 0.3171, 0.8189], ["O", 0.9369, 0.6741, 0.181], ["O", 0.6693, 0.5733, 0.9346], ["O", 0.6033, 0.5765, 0.2133], ["O", 0.9053, 0.3388, 0.4572], ["Hf", 0.7048, 0.4799, 0.7749], ["O", 0.5632, 0.4088, 0.4186], ["O", 0.0163, 0.7353, 0.7197], ["O", 0.5137, 0.063, 0.7636], ["O", 0.148, 0.1171, 0.4268], ["O", 0.7669, 0.4176, 0.2992], ["O", 0.7152, 0.4393, 0.6045], ["O", 0.6614, 0.7995, 0.2725], ["Ta", 0.6664, 0.1945, 0.0939], ["O", 0.9966, 0.7023, 0.9446], ["O", 0.368, 0.1442, 0.3636], ["Hf", 0.7986, 0.4911, 0.4528], ["O", 0.2503, 0.2222, 0.0883], ["Ta", 0.1899, 0.4356, 0.6078], ["O", 0.9378, 0.5839, 0.4173], ["O", 0.8563, 0.8809, 0.1033], ["O", 0.36, 0.4642, 0.9502], ["O", 0.9324, 0.9706, 0.7963], ["O", 0.5053, 0.26, 0.8963], ["Ta", 0.4998, 0.0872, 0.2845], ["Hf", 0.2073, 0.0567, 0.0013], ["Ta", 0.0638, 0.0653, 0.7554], ["Hf", 0.5795, 0.0431, 0.5889], ["O", 0.6841, 0.1124, 0.9487], ["Hf", 0.5396, 0.3664, 0.5786], ["O", 0.4229, 0.6457, 0.6156], ["O", 0.2048, 0.4772, 0.1353], ["O", 0.2056, 0.0252, 0.1828], ["O", 0.6549, 0.0318, 0.176], ["O", 0.0893, 0.1385, 0.8942], ["Hf", 0.5902, 0.4085, 0.2486], ["O", 0.7381, 0.8196, 0.8378], ["Ta", 0.6221, 0.1887, 0.8171], ["O", 0.4063, 0.5846, 0.341], ["O", 0.3748, 0.3046, 0.5535]]}, "structure_after_r2scan": {"lattice_angstrom": [[11.367, 0.2, 0.16], [0.2, 11.855, -0.181], [0.16, -0.181, 11.578]], "sites_fractional": [["O", 0.0865, 0.4883, 0.8972], ["O", 0.3028, 0.4576, 0.7137], ["O", 0.6397, 0.2273, 0.276], ["O", 0.8298, 0.1921, 0.1476], ["O", 0.1806, 0.7269, 0.5593], ["O", 0.6433, 0.3421, 0.0855], ["O", 0.6322, 0.8856, 0.6137], ["O", 0.4006, 0.0532, 0.5854], ["Ta", 0.0416, 0.8152, 0.5757], ["O", 0.4918, 0.1718, 0.125], ["Ta", 0.0082, 0.5964, 0.7925], ["O", 0.594, 0.2202, 0.6291], ["O", 0.092, 0.9523, 0.6231], ["Ta", 0.022, 0.784, 0.0665], ["Ta", 0.2098, 0.5414, 0.9834], ["O", 0.4354, 0.9666, 0.2394], ["Hf", 0.59, 0.727, 0.567], ["O", 0.4961, 0.7541, 0.4252], ["O", 0.4161, 0.3895, 0.1802], ["O", 0.2004, 0.9563, 0.8292], ["Hf", 0.8288, 0.2456, 0.3161], ["Hf", 0.9896, 0.1977, 0.5035], ["Ta", 0.0332, 0.6855, 0.3138], ["O", 0.1453, 0.2844, 0.568], ["O", 0.2159, 0.3348, 0.3323], ["O", 0.2724, 0.5083, 0.473], ["Hf", 0.2842, 0.8718, 0.2082], ["O", 0.3953, 0.8761, 0.7758], ["O", 0.8611, 0.5455, 0.7658], ["O", 0.008, 0.2167, 0.2991], ["Hf", 0.317, 0.6888, 0.4522], ["O", 0.3347, 0.1147, 0.9081], ["O", 0.7289, 0.0669, 0.7004], ["O", 0.0028, 0.8114, 0.4154], ["O", 0.2227, 0.1186, 0.6893], ["O", 0.2855, 0.828, 0.3691], ["Hf", 0.1754, 0.185, 0.2697], ["O", 0.523, 0.4526, 0.7319], ["O", 0.5839, 0.0548, 0.4151], ["Hf", 0.2802, 0.4724, 0.279], ["O", 0.0855, 0.9118, 0.0062], ["O", 0.8657, 0.8585, 0.5954], ["O", 0.1991, 0.7026, 0.0289], ["Ta", 0.2816, 0.166, 0.5317], ["Ta", 0.7933, 0.9203, 0.7249], ["Hf", 0.4053, 0.587, 0.7555], ["Hf", 0.2774, 0.8081, 0.8964], ["O", 0.6228, 0.8142, 0.028], ["O", 0.4434, 0.6995, 0.8975], ["O", 0.1113, 0.8093, 0.2083], ["Ta", 0.5261, 0.6934, 0.2663], ["O", 0.0784, 0.5129, 0.655], ["Ta", 0.7096, 0.8798, 0.1429], ["Ta", 0.6112, 0.7164, 0.8911], ["O", 0.6022, 0.6542, 0.7291], ["O", 0.2425, 0.6462, 0.8232], ["O", 0.7079, 0.6354, 0.4857], ["O", 0.1861, 0.6245, 0.3244], ["O", 0.3155, 0.9087, 0.0271], ["O", 0.978, 0.16, 0.6712], ["O", 0.4218, 0.749, 0.165], ["O", 0.8436, 0.1364, 0.44], ["Ta", 0.3542, 0.0305, 0.7649], ["Hf", 0.3877, 0.2864, 0.0347], ["O", 0.7243, 0.3214, 0.8061], ["O", 0.9587, 0.6654, 0.1742], ["O", 0.671, 0.5785, 0.9236], ["O", 0.6137, 0.5693, 0.2054], ["O", 0.9104, 0.3455, 0.471], ["Hf", 0.7005, 0.4795, 0.7667], ["O", 0.535, 0.4018, 0.4139], ["O", 0.0047, 0.7312, 0.7106], ["O", 0.5172, 0.0706, 0.765], ["O", 0.1519, 0.1152, 0.4398], ["O", 0.7614, 0.4128, 0.3141], ["O", 0.7052, 0.4383, 0.5934], ["O", 0.6662, 0.7952, 0.2649], ["Ta", 0.678, 0.1896, 0.096], ["O", 0.9881, 0.694, 0.9316], ["O", 0.3619, 0.1552, 0.3668], ["Hf", 0.8132, 0.493, 0.4552], ["O", 0.2389, 0.2169, 0.0969], ["Ta", 0.2084, 0.4301, 0.5932], ["O", 0.9505, 0.5831, 0.4066], ["O", 0.8671, 0.8641, 0.1019], ["O", 0.3429, 0.4458, 0.9552], ["O", 0.9265, 0.9691, 0.8028], ["O", 0.5063, 0.2622, 0.8974], ["Ta", 0.5005, 0.097, 0.2834], ["Hf", 0.1995, 0.0527, 0.0099], ["Ta", 0.059, 0.061, 0.7649], ["Hf", 0.5853, 0.0485, 0.5841], ["O", 0.6982, 0.1238, 0.9407], ["Hf", 0.5362, 0.3667, 0.5757], ["O", 0.4201, 0.6569, 0.6026], ["O", 0.1879, 0.4912, 0.1328], ["O", 0.197, 0.0277, 0.1892], ["O", 0.6588, 0.0292, 0.1723], ["O", 0.077, 0.1311, 0.9083], ["Hf", 0.5862, 0.4093, 0.2471], ["O", 0.7252, 0.8168, 0.8242], ["Ta", 0.6289, 0.1942, 0.8124], ["O", 0.4119, 0.5852, 0.3229], ["O", 0.3651, 0.2986, 0.5618]]}, "run_times": ["r²SCAN and HSE06 on the channel's crystal in our DFT code (8 atoms): 26 s on 16 vCPUs (Intel Xeon).", "melt, quench and vibrations of the glass with PET-MAD, 6 runs (104 atoms): 1,534 to 1,599 s each on 4 vCPUs (AMD EPYC).", "r²SCAN relaxation of the glass in our DFT code, 6 runs (104 atoms): 231 to 659 s each on 16 vCPUs (AMD EPYC, Intel Xeon).", "levels of the glass in our DFT code, once with HSE06 and twice with dielectric-dependent PBE0, 6 runs (104 atoms): 315 to 992 s each on 16 vCPUs (AMD EPYC, Intel Xeon).", "melt and quench of the insulator on the channel with PET-MAD, 10 runs (208 atoms): 1,028 to 1,961 s each on 16 vCPUs (AMD EPYC, Intel Xeon).", "r²SCAN relaxation of the stack in our DFT code, 10 runs (208 atoms): 125 to 600 s each on 16 vCPUs (AMD EPYC, Intel Xeon)."]}